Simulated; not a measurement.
{"formula": "La2Ru2Al", "space_group": "Cmce", "property": "optical response and colour of a metal", "method": {"name": "r²SCAN", "program": "dft", "known_error": "In our tests on 21 metals, its reflectance near 633 nm missed the measured one by 4 percentage points in the median, but by 19 to 28 in copper, TiN and AuAl₂, and in an earlier test by 38 in VN."}, "notes": ["The spectrum is that of independent particles, without local fields or spin–orbit coupling. The free electrons' damping isn't calculated, but taken as 0.1 eV. The transitions between bands are smeared by 0.1 eV, and their lifetimes, which would smooth peaks and dips, are left out.", "A reflectance is a flat surface's at normal incidence, and the colour is that of its mirror reflection in daylight. They and ε are means over polarisations. The film is free-standing and has that mean ε, and the sunlight is AM1.5G. The sphere is far smaller than the wavelength, and a value for a range is a mean over photon energy.", "r²SCAN misplaces the f levels of La, so the transitions from or to them are unreliable.", "The lowest plasmon is taken as the first energy at which ε₁ rises through zero with an ε₂ under 2, or under 5 if that zero is sharp. The strongest peak of energy loss can lie far higher. Over 8 eV ε₁ often grazes zero, so the plasmon can be many eV wide, and another zero could have counted. Its energy hasn't been tested against measurement."], "structure": {"cell": {"a": 6.004, "b": 10.694, "c": 6.901}, "sites": [["La", "8f", 0, 0.1575, 0.427], ["Ru", "8e", 0.25, 0.3971, 0.25], ["Al", "4a", 0, 0, 0]], "relaxed_in": "r²SCAN", "starting_structure": "a guess, made by putting other elements into another crystal's structure, and relaxing or resizing it with learned potentials"}, "values": {"unscreened_plasma_energy_of_free_electrons_eV": 2.89, "least_unscreened_plasma_energy_over_polarisations_eV": 2.76, "polarisation_of_plasmon_and_onset": "along b", "lowest_plasmon_eV": 11.77, "interband_onset_eV": null, "reflectance_percent": {"450 nm": 54, "550 nm": 55, "633 nm": 56, "650 nm": 56}, "permittivity_at_633_nm": {"ε1": 3.9, "ε2": 28}, "interband_ε2": {"0.5 eV": 30, "0.75 eV": 33, "1 eV": 31, "1.25 eV": 27, "1.5 eV": 35, "2 eV": 27, "3 eV": 19, "5 eV": 7.0}, "colour_CIELAB": {"L*": 79, "a*": 0, "b*": 1, "C*": 1}, "sunlight_absorbed_by_an_opaque_piece_percent": 44, "daylight_through_a_10_nm_film_percent": 17, "width_of_hyperbolic_range_eV": 0.0, "absorption_of_a_small_sphere_in_water_um2_per_um3": {"400 to 700 nm": 12, "700 to 1350 nm": 3.7}, "mean_interband_ε2_from_800_to_2500_nm": 31}, "ground_state": {"method": "r²SCAN", "program": "dft", "energy_above_hull_meV_per_atom": 30, "magnetic_order": "none"}, "notes_on_the_results": {"notes": ["The free electrons' plasma energy is 2.89 eV (2.8 along a, 3.1 along b and 2.8 along c). The plasmon is given for light polarised along b, where the crystal conducts best. That polarisation's ε₁ first rises through zero at 0.60 eV, but with an ε₂ of 27 that is too damped to count as a plasmon. The lowest zero that is sharp, or has little loss, is the plasmon at 11.77 eV.", "Up to 8 eV, the mean ε₂ of the transitions between bands has a local peak of 35 at 1.6 eV. For light polarised along b, the ε₂ of the transitions between bands is already over 1 at 0.3 eV, the lowest energy that is looked at, so no onset is given. A clear window, in which it stays under 1 just above the plasmon, is looked for only where the plasmon lies under 5 eV.", "At 633 nm, depending on the polarisation, it reflects 54% along a, 53% along b and 62% along c, a contrast of 9 points.", "The absorption of a small sphere of it in water has no strong, clear peak between 0.5 and 5 eV, but rises to 77 μm² per μm³ by 5 eV. The sphere's plasmon needs ε₁ near −3.5 and a small ε₂.", "From 2.41 eV to 3.25 eV, ε₁ is negative for one polarisation and positive for another, and that is the widest of several such stretches. But to count as hyperbolic it has to be larger in size than ε₂ in both, and no such range is 0.05 eV wide. Within that stretch it comes nearest at 3.04 eV, where ε is −2.0 + 18i along a, 1.5 + 14i along b and −7.0 + 24i along c."]}, "run_times": {"this_property": ["r²SCAN single point with independent-particle optics (10 atoms, 300 k-points, 189 bands, k·p interpolation between the k-points): 2.4 min on 4 vCPUs (AMD EPYC)."]}}